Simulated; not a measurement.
{"formula": "YbMn2O5", "space_group": "Pbam", "property": "electric field gradients and quadrupole couplings", "method": {"name": "r²SCAN+U (U = 1.7 eV on Mn)", "program": "dft", "known_error": "In our tests on 74 crystals, none a known magnet or with a U, 83 quadrupole couplings lay typically 10% from the measured ones, but small ones can be far off, and in four salts with nearly degenerate d orbitals Fe's Mössbauer splittings were mostly 1.6 to 3 times too large."}, "notes": ["Spin–orbit coupling is left out, which can move the gradients at and beside Yb. In our tests it moved some heavy elements' by next to nothing, and Bi's in Bi₂Se₃ by over half.", "The gradients are those of the magnetic state, whose order, uneven filling of the orbitals or slight distortion can give a site a gradient or an asymmetry that the structure's symmetry forbids. An NQR line leaves out the hyperfine field of that order, which would split it.", "The remaining notes are on the crystal's structure and ground state.", "r²SCAN binds trivalent Yb too weakly, by about 0.6 eV for each Yb atom beyond its usual error, and divalent YbCl₂ by 0.4, in our tests against measurement. It also puts Yb's filled 4f levels too high, which narrows the gap of a compound of divalent Yb or closes it.", "The ground state's band edges weren't searched for again with spin–orbit coupling, so its gap with that may be too wide. The ground state's two gaps alone don't show whether spin–orbit coupling has inverted the bands.", "r²SCAN+U can choose the wrong magnetic order, or give one to a crystal that really has none."], "caution": "Some of these results are doubtful; see the notes after them.", "values": {"sites": null}, "structure": {"cell": {"a": 7.184, "b": 8.438, "c": 5.66}, "sites": [["Yb", "4g", 0.1333, 0.3293, 0], ["Mn", "4e", 0, 0, 0.2535], ["Mn", "4h", 0.0879, 0.6515, 0.5], ["O", "4f", 0, 0.5, 0.2686], ["O", "4g", 0.1634, 0.0572, 0], ["O", "4h", 0.1502, 0.0702, 0.5], ["O", "8i", 0.1083, 0.794, 0.2407]], "relaxed_in": "r²SCAN+U (U = 1.7 eV on Mn)", "starting_structure": "a measured one from the Crystallography Open Database"}, "ground_state": {"method": "r²SCAN+U", "program": "dft", "energy_above_hull_meV_per_atom": 0, "magnetic_order": "antiferromagnetic", "kind_of_order_is_decided_in_this_method": false}, "notes_on_the_results": {"notes": ["The gradients are for atoms at rest. Vzz is the tensor's principal value of largest size, in 10²¹ V/m², and η its asymmetry. C_Q is the size of eQVzz/h, for ⁵⁵Mn, which has spin 5/2 and Q = +330 mb (Stone, IAEA, INDC(NDS)-0833, 2021). A site's number counts its element's sites in the structure's order. None is given as a value, since a gradient at Mn didn't settle.", "At Mn1, Vzz = +1.32 at 50° to its shortest bond (to O) and η = 0.87, so ⁵⁵Mn has C_Q = 10.6 MHz and its highest NQR line at 2.85 MHz. A coarser mesh of k-points changes it by 15%.", "The gradient at Mn2 didn't settle, since its Vzz of about +1.12 changes by 0.32 on a coarser mesh of k-points.", "By Löwdin's projections, Mn1's d orbitals hold 4.98 electrons, and dxy + dx²−y² − (dxz + dyz)/2 − dz² is 0.00, with z along the axis of Vzz. These counts move charge from anions to cations, so they compare only between sites with like neighbours, and to about 0.03 electron. A positive imbalance makes Vzz more positive, but uneven p orbitals, which aren't counted, often outweigh it.", "Vzz at other sites: Yb −6.16, O1 −4.17, O2 −4.63, O3 −8.69, O4 +5.46. Vzz at Yb is unsure, since the f shell may be partly filled, and this calculation can't be relied on for which of its orbitals are filled.", "At another element's site that isn't called unsure, a coarser mesh of k-points may change the gradient by up to a quarter, or by 0.04 × 10²¹ V/m² where it is small.", "The remaining notes are on the crystal's structure and ground state.", "The magnetic order is undecided, since the lowest states are too close to rank with confidence.", "The electrons with a U may settle in several states, and this is the lowest that a search found in this cell.", "The ground state's Fermi level lies about 0.2 eV below a gap of about 1.5 eV, with 4 holes between them for every 32 atoms.", "The crystal comes out as a metal with its U, which suits insulators: a U favours moments, and an order of charges or orbitals that would open a gap can be missed."]}, "run_times": {"this_property": ["r²SCAN+U single point with electric field gradients, with its SCF unconverged, 3 runs (32 atoms, spin-polarised): from 5.7 min (144 k-points) to 12 min (300 k-points) on 16 vCPUs (AMD EPYC), summing to 29 min.", "r²SCAN+U single point with electric field gradients, 2 runs (32 atoms, spin-polarised): 10 min (144 k-points) and 11 min (300 k-points) on 32 vCPUs (AMD EPYC).", "r²SCAN+U single point, with its SCF unconverged (32 atoms, 300 k-points, spin-polarised): 10 min on 16 vCPUs (AMD EPYC).", "r²SCAN+U single point (32 atoms, 300 k-points, spin-polarised): 20 min on 32 vCPUs (Intel Xeon).", "Together these used 33 vCPU-hours."]}}